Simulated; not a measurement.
{"formula": "V2Mo3Cr", "space_group": "Cmmm", "property": "Bader charges", "method": {"name": "r²SCAN, with Bader's analysis of the density", "program": "our DFT code", "known_error": "In our tests on over 100 crystals, our DFT code's and VASP's mean charges of an element differed by 0.01 e in the median, and by about 0.3 e at most, in perchlorates, where our DFT code's match a calculation with all the electrons."}, "notes": ["Sites are numbered by element in the order of the structure's list, and are given only where an element's atoms differ by 0.05 e or more.", "A Bader charge is not an oxidation state: in a salt it's usually smaller, and in an alloy it also counts how the atoms share the space.", "Our own script averages the atoms' charges, and gives any maximum of the density on a bond between two like atoms of a non-metal or metalloid to those atoms.", "Electrons between the atoms, as in an electride, count as an atom's unless the density has a maximum there.", "The remaining notes are on the crystal's structure and ground state.", "r²SCAN puts the magnetic metals Cr, Fe and Co too low in energy beside many of their compounds, so one that has been made can seem unstable, most of all where that element is among its competing phases."], "structure": {"cell": {"a": 4.299, "b": 12.893, "c": 6.082}, "sites": [["V", "2a", 0, 0, 0], ["V", "2d", 0, 0, 0.5], ["V", "4i", 0, 0.3329, 0], ["Mo", "4l", 0, 0.5, 0.2523], ["Mo", "8n", 0, 0.1678, 0.2533], ["Cr", "4j", 0, 0.3334, 0.5]], "relaxed_in": "r²SCAN", "starting_structure": "a calculated one from the Alexandria database"}, "values": {"mean_charges_e": {"V": 0.66, "Mo": -0.49, "Cr": 0.14}, "charges_of_unlike_sites_e": {"Mo1": -0.52, "Mo2": -0.47}, "mean_basin_volumes_Å3": {"V": 10.6, "Mo": 17.1, "Cr": 11.7}}, "ground_state": {"method": "r²SCAN", "program": "our DFT code", "energy_above_hull_meV_per_atom": 74, "magnetic_order": "none"}, "run_times": {"this_property": ["Our DFT code, r²SCAN single point with Bader charges (12 atoms, 540 k-points): 13 s on 16 vCPUs (AMD EPYC)."]}}